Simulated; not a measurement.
{"material": "Rh(111) on CdF₂(111) (fluorite structure)", "family": "metal films on oxides and halides", "design": {"metal": "Rh(111)", "substrate": "CdF2(111)"}, "interface": "Rh(111) on CdF₂(111) (fluorite structure)", "metal_structure": "fcc", "model": "A clean film on a clean face, at 0 K. It is strained to a common cell with at least six of its atoms to a layer, and never to a smaller one or a multiple of that, even where the two lattices match, so it usually meets the face at many different sites. The work of adhesion is the work to part them, or twice the metal's surface energy if that is less. The contact angle follows from it by the Young–Dupré equation.", "method": "r²SCAN+rVV10 with PAW at 450 eV, in the DFT code. The learned potential PET-MAD searched for the face's reconstruction and the film's placing, and DFT relaxed the lowest that it found, with the ceramic's lower half held and the film's outer layers rigid. There is no dipole correction. Each material's crystal and surface energy, and an insulator's band edges, were calculated once beforehand, and aren't among this design's timed runs.", "check_against_measurements": {"summary": "The work of adhesion was compared with published wetting, mostly read at second hand (Harding 1970, Ogino 1973, Li 1992, Gladkikh 2015, and others). Nearly all is of liquid drops, whose works were divided by 0.78, the median ratio of the liquids' measured tensions to the calculated surface energies. On 46 pairs, changes were 0.73 J/m² off, against 0.84 for predicting none, but changes of substrate alone were no better than predicting none, and Fe, Co and Ni on silica came out about 1 J/m² too low. So the least change is supported only for a change of metal. A single contact angle, fitted to all pairs, does better, at 0.60. Pairs that reacted in the laboratory were left out, though some are allowed here, such as Ti on MgO. The angle was not scored, and the height and the barrier are unchecked. Three pairs that were found later, on Y₂O₃ and BaTiO₃, were missed by 0.4 to 0.6 J/m², and leave those figures nearly as they are. Only 16 of the listed crystals were compared, so the rest are unchecked, as are films of Sb, Bi and compounds.", "properties": {"work of adhesion": {"bar": "missed, with an error in a change of 0.73 J/m² where at most 0.45 was allowed, and 73% of signs right where 80% were needed", "least_change_taken_as_resolved": "0.8 J/m²"}}, "failed": {"a work of adhesion's change between two substrates": "an error in a change of 0.68 J/m², against a bar of 0.45 and 0.60 for predicting no change"}}, "known_limit": "The work to part is the strained film's, while the metal's surface energy is the unstrained one. The contact angle, the cap on the work of adhesion and any interface energy therefore mix the two, and may be biased where the strain changes the film's area by over 5%, as it does in this cell. The size of that bias wasn't calculated.", "warnings": ["A barrier below about 1 eV may be no barrier at all, since r²SCAN's Fermi level stops near its own conduction edge, which lies up to 0.8 eV below HSE06's."], "work_of_adhesion_J_per_m2": 0.96, "work_to_part_J_per_m2": 0.96, "work_to_part_before_sides_relax_J_per_m2": 1.15, "work_to_part_by_PET_MAD_J_per_m2": 0.68, "given_back_as_sides_relax_J_per_m2": {"film": 0.02, "ceramic": 0.16}, "contact_angle_degrees": 130, "metal_surface_energy_J_per_m2": 2.67, "ceramic_surface_energy_mean_of_both_faces_J_per_m2": 0.61, "first_layer_above_highest_ceramic_atom_angstrom": 2.14, "first_layer_to_nearest_ceramic_atom": {"Rh–F": {"least_angstrom": 2.18, "mean_angstrom": 2.61, "film_atoms": 13, "film_atoms_near_the_least": 7, "near_means_within_angstrom": 0.35}, "Rh–Cd": {"least_angstrom": 2.99, "mean_angstrom": 3.25, "film_atoms": 13, "film_atoms_near_the_least": 9, "near_means_within_angstrom": 0.35}}, "in_the_top_angstrom_of_a_cell_of_the_bare_face": "1 F and 1 Cd", "area_angstrom2": 87.2, "film_principal_strains": [0.0391, 0.0391], "angle_as_laid_between_film_shortest_in_plane_bond_and_face_shortest_repeat_degrees": 5.2, "k_mesh": [3, 3, 1], "electron_barrier_with_HSE06_edges_eV": 0.85, "ceramic_HSE06_gap_on_its_mesh_eV": 5.28, "barrier_range_over_the_middle_atoms_eV": 0.82, "barrier_definition": "The bulk's HSE06 conduction edge, lined up on the electrostatic potential at the slab's middle atoms, less the slab's r²SCAN+rVV10 Fermi level. The range is the span of those atoms' line-ups. That span is between single sites of a thin, relaxed slab, and isn't the mean's error. In 173 test designs the innermost atoms alone moved the mean by at most about 0.25 eV.", "bulk_HSE06_and_r2SCAN_edges_seconds_on_16_CPUs": 9, "crystals": ["CdF₂ is indexed in Fm-3m, with a = 5.364 Å, as DFT relaxed it. It started from the Crystallography Open Database's entry 9009006, which PET-MAD relaxed first."], "structure_relaxed_by_PET_MAD": {"cell_angstrom": [[-1.897, 9.855, 0.0], [-7.586, -6.57, 0.0], [0.0, 0.0, 27.406]], "elements": ["F", "F", "F", "F", "F", "F", "F", "Cd", "Cd", "Cd", "Cd", "Cd", "Cd", "Cd", "F", "F", "F", "F", "F", "F", "F", "F", "F", "F", "F", "F", "F", "F", "Cd", "Cd", "Cd", "Cd", "Cd", "Cd", "Cd", "F", "F", "F", "F", "F", "F", "F", "F", "F", "F", "F", "F", "F", "F", "Cd", "Cd", "Cd", "Cd", "Cd", "Cd", "Cd", "F", "F", "F", "F", "F", "F", "F", "Rh", "Rh", "Rh", "Rh", "Rh", "Rh", "Rh", "Rh", "Rh", "Rh", "Rh", "Rh", "Rh", "Rh", "Rh", "Rh", "Rh", "Rh", "Rh", "Rh", "Rh", "Rh", "Rh", "Rh", "Rh", "Rh", "Rh", "Rh", "Rh", "Rh", "Rh", "Rh", "Rh", "Rh", "Rh", "Rh", "Rh", "Rh", "Rh", "Rh", "Rh", "Rh", "Rh", "Rh", "Rh", "Rh", "Rh", "Rh", "Rh", "Rh", "Rh", "Rh"], "positions_angstrom": [[-3.796, 2.188, 5.5], [-1.899, 5.473, 5.5], [-7.589, 2.188, 5.5], [-1.899, -1.097, 5.5], [-7.589, -4.382, 5.5], [-5.692, -1.097, 5.5], [-5.692, 5.473, 5.5], [-5.692, 1.092, 6.283], [-3.796, 4.377, 6.283], [-1.899, 7.662, 6.283], [-3.796, -2.193, 6.283], [-1.899, 1.092, 6.283], [-7.589, -2.193, 6.283], [-7.589, 4.377, 6.283], [-7.588, -0.002, 7.06], [-5.692, 3.282, 7.06], [-3.795, 6.568, 7.06], [-5.692, -3.288, 7.06], [-3.795, -0.002, 7.06], [-1.899, 3.282, 7.06], [-1.899, 9.853, 7.06], [-5.691, 1.094, 8.609], [-3.794, 4.379, 8.609], [-1.897, 7.664, 8.609], [-3.794, -2.191, 8.609], [-1.897, 1.094, 8.609], [-7.587, -2.191, 8.609], [-7.587, 4.379, 8.609], [-7.586, 0.0, 9.387], [-5.69, 3.285, 9.387], [-3.793, 6.57, 9.387], [-5.69, -3.285, 9.387], [-3.793, 0.0, 9.387], [-1.897, 3.285, 9.387], [0.0, 0.0, 9.387], [-3.763, 2.16, 10.266], [-1.896, 5.477, 10.272], [-7.589, 2.161, 10.198], [-1.941, -1.101, 10.267], [-7.614, -4.364, 10.197], [-5.677, -1.048, 10.267], [-5.66, 5.491, 10.198], [-7.62, -0.033, 11.856], [-5.701, 3.288, 11.715], [-3.74, 6.574, 11.855], [-5.685, -3.287, 11.711], [-3.793, 0.007, 11.92], [-1.917, 3.338, 11.854], [-1.892, 9.869, 11.717], [-3.784, 2.193, 12.552], [-1.898, 5.483, 12.668], [-7.596, 2.208, 12.444], [-1.903, -1.091, 12.554], [-7.574, -4.369, 12.441], [-5.692, -1.074, 12.55], [-5.694, 5.472, 12.44], [-5.767, 1.202, 13.335], [-3.939, 4.345, 13.352], [-1.862, 7.825, 13.369], [-3.847, -2.294, 13.327], [-1.772, 1.123, 13.334], [-7.475, -2.28, 13.355], [-7.587, 4.392, 13.272], [-7.569, 4.456, 15.453], [-6.356, 1.898, 15.476], [-5.214, -0.59, 15.55], [-5.952, 6.783, 15.474], [-9.198, 2.165, 15.481], [-8.003, -0.345, 15.53], [-8.742, 7.01, 15.478], [-10.782, -0.094, 15.527], [-9.613, -2.621, 15.526], [-10.395, 4.689, 15.477], [-4.769, 4.192, 15.478], [-11.219, -4.909, 15.555], [-11.96, 2.446, 15.553], [-7.444, 6.07, 17.531], [-6.242, 3.539, 17.532], [-5.086, 1.016, 17.644], [-5.834, 8.336, 17.64], [-9.034, 3.762, 17.533], [-7.847, 1.282, 17.595], [-6.7, -1.264, 17.622], [-10.64, 1.505, 17.626], [-9.468, -1.017, 17.618], [-8.288, -3.573, 17.592], [-12.272, -0.759, 17.589], [-11.066, -3.288, 17.626], [-11.8, 4.028, 17.646], [-7.278, 7.661, 19.719], [-6.111, 5.134, 19.719], [-4.944, 2.607, 19.719], [-3.776, 0.08, 19.719], [-8.883, 5.386, 19.719], [-7.716, 2.86, 19.719], [-6.548, 0.332, 19.719], [-10.487, 3.112, 19.719], [-9.32, 0.585, 19.719], [-8.153, -1.942, 19.719], [-12.092, 0.838, 19.719], [-10.925, -1.689, 19.719], [-9.758, -4.216, 19.719], [-7.57, 4.46, 21.906], [-6.402, 1.933, 21.906], [-5.235, -0.594, 21.906], [-5.965, 6.734, 21.906], [-9.174, 2.186, 21.906], [-8.007, -0.341, 21.906], [-8.737, 6.987, 21.906], [-10.779, -0.089, 21.906], [-9.612, -2.616, 21.906], [-10.342, 4.712, 21.906], [-4.798, 4.207, 21.906], [-11.217, -4.89, 21.906], [-11.946, 2.438, 21.906]]}, "structure_relaxed_by_DFT": {"cell_angstrom": [[-1.897, 9.855, 0.0], [-7.586, -6.57, 0.0], [0.0, 0.0, 27.406]], "elements": ["F", "F", "F", "F", "F", "F", "F", "Cd", "Cd", "Cd", "Cd", "Cd", "Cd", "Cd", "F", "F", "F", "F", "F", "F", "F", "F", "F", "F", "F", "F", "F", "F", "Cd", "Cd", "Cd", "Cd", "Cd", "Cd", "Cd", "F", "F", "F", "F", "F", "F", "F", "F", "F", "F", "F", "F", "F", "F", "Cd", "Cd", "Cd", "Cd", "Cd", "Cd", "Cd", "F", "F", "F", "F", "F", "F", "F", "Rh", "Rh", "Rh", "Rh", "Rh", "Rh", "Rh", "Rh", "Rh", "Rh", "Rh", "Rh", "Rh", "Rh", "Rh", "Rh", "Rh", "Rh", "Rh", "Rh", "Rh", "Rh", "Rh", "Rh", "Rh", "Rh", "Rh", "Rh", "Rh", "Rh", "Rh", "Rh", "Rh", "Rh", "Rh", "Rh", "Rh", "Rh", "Rh", "Rh", "Rh", "Rh", "Rh", "Rh", "Rh", "Rh", "Rh", "Rh", "Rh", "Rh", "Rh", "Rh"], "positions_angstrom": [[-3.796, 2.188, 5.5], [-1.899, 5.473, 5.5], [-7.589, 2.188, 5.5], [-1.899, -1.097, 5.5], [-7.589, -4.382, 5.5], [-5.692, -1.097, 5.5], [-5.692, 5.473, 5.5], [-5.692, 1.092, 6.283], [-3.796, 4.377, 6.283], [-1.899, 7.662, 6.283], [-3.796, -2.193, 6.283], [-1.899, 1.092, 6.283], [-7.589, -2.193, 6.283], [-7.589, 4.377, 6.283], [-7.588, -0.002, 7.06], [-5.692, 3.282, 7.06], [-3.795, 6.568, 7.06], [-5.692, -3.288, 7.06], [-3.795, -0.002, 7.06], [-1.899, 3.282, 7.06], [-1.899, 9.853, 7.06], [-5.691, 1.094, 8.609], [-3.794, 4.379, 8.609], [-1.897, 7.664, 8.609], [-3.794, -2.191, 8.609], [-1.897, 1.094, 8.609], [-7.587, -2.191, 8.609], [-7.587, 4.379, 8.609], [-7.586, 0.0, 9.387], [-5.69, 3.285, 9.387], [-3.793, 6.57, 9.387], [-5.69, -3.285, 9.387], [-3.793, 0.0, 9.387], [-1.897, 3.285, 9.387], [0.0, 0.0, 9.387], [-3.767, 2.168, 10.224], [-1.898, 5.478, 10.16], [-7.586, 2.159, 10.122], [-1.929, -1.102, 10.221], [-7.615, -4.36, 10.12], [-5.681, -1.057, 10.221], [-5.66, 5.493, 10.118], [-7.654, -0.05, 11.792], [-5.726, 3.3, 11.632], [-3.705, 6.553, 11.795], [-5.674, -3.311, 11.628], [-3.789, 0.006, 11.816], [-1.911, 3.387, 11.793], [-1.87, 9.894, 11.631], [-3.748, 2.185, 12.565], [-1.893, 5.488, 12.831], [-7.591, 2.218, 12.392], [-1.927, -1.109, 12.565], [-7.566, -4.369, 12.388], [-5.691, -1.037, 12.559], [-5.698, 5.471, 12.384], [-5.777, 1.244, 13.25], [-4.055, 4.307, 13.318], [-1.838, 7.957, 13.322], [-3.869, -2.335, 13.254], [-1.729, 1.124, 13.252], [-7.364, -2.358, 13.316], [-7.582, 4.4, 13.25], [-7.574, 4.442, 15.428], [-6.368, 1.875, 15.436], [-5.223, -0.6, 15.499], [-5.949, 6.775, 15.433], [-9.201, 2.14, 15.446], [-8.02, -0.359, 15.478], [-8.76, 7.006, 15.444], [-10.78, -0.112, 15.478], [-9.612, -2.623, 15.48], [-10.402, 4.685, 15.435], [-4.762, 4.188, 15.444], [-11.221, -4.921, 15.503], [-11.967, 2.432, 15.501], [-7.437, 6.052, 17.503], [-6.249, 3.522, 17.505], [-5.092, 1.005, 17.607], [-5.834, 8.315, 17.604], [-9.035, 3.76, 17.506], [-7.853, 1.267, 17.561], [-6.694, -1.283, 17.584], [-10.639, 1.501, 17.586], [-9.47, -1.029, 17.585], [-8.289, -3.579, 17.559], [-12.268, -0.777, 17.557], [-11.077, -3.306, 17.587], [-11.795, 4.02, 17.608], [-7.281, 7.648, 19.663], [-6.114, 5.121, 19.663], [-4.947, 2.594, 19.663], [-3.78, 0.067, 19.663], [-8.886, 5.374, 19.663], [-7.719, 2.847, 19.663], [-6.551, 0.32, 19.663], [-10.49, 3.1, 19.663], [-9.323, 0.573, 19.663], [-8.156, -1.954, 19.663], [-12.095, 0.826, 19.663], [-10.928, -1.701, 19.663], [-9.761, -4.228, 19.663], [-7.573, 4.447, 21.85], [-6.406, 1.92, 21.85], [-5.238, -0.606, 21.85], [-5.968, 6.722, 21.85], [-9.178, 2.173, 21.85], [-8.01, -0.354, 21.85], [-8.74, 6.974, 21.85], [-10.782, -0.101, 21.85], [-9.615, -2.628, 21.85], [-10.345, 4.7, 21.85], [-4.801, 4.195, 21.85], [-11.22, -4.902, 21.85], [-11.95, 2.426, 21.85]]}, "run_times": ["search of a film's placings with PET-MAD (115 atoms): 66 s on 16 vCPUs (AMD EPYC).", "r²SCAN+rVV10 relaxation of a slab, 5 runs (52 to 115 atoms): 33 to 365 s each on 16 vCPUs (AMD EPYC).", "r²SCAN+rVV10 levels of a slab (115 atoms): 76 s on 16 vCPUs (AMD EPYC)."]}